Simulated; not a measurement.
{"material": "amorphous La₀.₈Y₀.₂O₁.₀₉N₀.₂₇ on monolayer MoSe₂", "family": "amorphous insulators on monolayer channels", "design": {"channel": "MoSe2", "host": "La", "guest": "Y", "share": 0.2, "nitrogen": 0.2}, "what": "one cell of amorphous La₀.₈Y₀.₂O₁.₀₉N₀.₂₇", "formula": "La31Y8N11O42", "method": "Quenched from the melt with the learned potential PET-MAD, which also gave the vibrations, and relaxed with its cell in r²SCAN (our DFT code). The gap with vibrations is from one snapshot, so its difference from the gap at rest is noisy. A gap is at Γ. It passes over one filled level for every 20 anions, and up to as many empty ones that are spread over fewer than ten atoms. The optical permittivity is from r²SCAN in VASP.", "check_against_measurements": {"summary": "This method failed its check, against 20 barriers for holes by photoemission on MoS₂ and WS₂ of one or more layers. A change of insulator was 1.31 eV off (root mean square), where 0.5 was allowed and predicting no change gives 1.28. The values were 1.0 eV off, and the worst, one each of TiO₂ and ZnO, 2.5 eV. Three changes of channel on silica were 0.95 eV off, against 0.57. Six conduction edges by internal photoemission were from 0.4 eV too low to 1.4 eV too high. These figures are from before hydrogen was tethered to the anions in the melt. The channel's gap, which the barrier for electrons subtracts, is unchecked, as are the density, the permittivity and the bonds.", "properties": {}}, "caveats": ["By our own rule, a cell is partly crystallised if its cations' strongest Bragg peak is over half a perfect crystal's. Glassy ones have 0.15 to 0.4 of it, and some lie between.", "The hybrid's gaps of these glasses can miss those of real films by about 2 eV either way. Silica's is 9.9 eV against a measured 8.9 (Afanas'ev and Stesmans, 2000)."], "quench_ps": 13.8, "partly_crystallised": false, "density_g_cm3": 5.444, "optical_permittivity_zz": 4.475, "gap_ev": {"r2scan": 2.062, "hse06": 2.793, "dielectric_dependent_pbe0": 3.33, "dielectric_dependent_pbe0_with_vibrations": 3.394}, "cations": {"La": {"anions_around": 5.387, "median_bond_angstrom": 2.434}, "Y": {"anions_around": 5.375, "median_bond_angstrom": 2.28}}, "largest_force_left_ev_angstrom": 0.05, "structure_from_learned_potential": {"lattice_angstrom": [[12.115, 0.0, 0.0], [0.0, 12.115, 0.0], [0.0, 0.0, 12.115]], "sites_fractional": [["La", 0.9532, 0.6919, 0.1842], ["La", 0.8692, 0.6575, 0.7051], ["N", 0.3213, 0.9433, 0.538], ["O", 0.7382, 0.0329, 0.2236], ["La", 0.5228, 0.615, 0.715], ["O", 0.3653, 0.5823, 0.8435], ["La", 0.01, 0.5105, 0.942], ["O", 0.6829, 0.9776, 0.5096], ["La", 0.4858, 0.2023, 0.8029], ["Y", 0.8232, 0.3226, 0.4838], ["O", 0.3293, 0.1474, 0.9027], ["N", 0.0864, 0.4642, 0.5817], ["La", 0.6728, 0.0864, 0.0483], ["Y", 0.512, 0.3473, 0.5588], ["O", 0.1026, 0.1338, 0.026], ["N", 0.4892, 0.8088, 0.6838], ["O", 0.8475, 0.8639, 0.7147], ["La", 0.7011, 0.3808, 0.1449], ["O", 0.871, 0.5348, 0.1102], ["N", 0.8348, 0.8035, 0.0696], ["Y", 0.4318, 0.3319, 0.2351], ["N", 0.1987, 0.0776, 0.3632], ["O", 0.2874, 0.9284, 0.1776], ["N", 0.0611, 0.5437, 0.3073], ["N", 0.8214, 0.4631, 0.3596], ["O", 0.1564, 0.2078, 0.5815], ["N", 0.6174, 0.0632, 0.8424], ["O", 0.1114, 0.8734, 0.9458], ["Y", 0.7182, 0.4169, 0.7999], ["O", 0.8494, 0.434, 0.6269], ["La", 0.4416, 0.8014, 0.1888], ["La", 0.0272, 0.1031, 0.4921], ["La", 0.2375, 0.2906, 0.9852], ["La", 0.2275, 0.7133, 0.9435], ["La", 0.3721, 0.581, 0.4456], ["La", 0.4708, 0.5366, 0.9962], ["O", 0.1293, 0.3731, 0.8428], ["N", 0.6563, 0.4552, 0.9777], ["O", 0.5769, 0.2173, 0.1696], ["La", 0.7606, 0.0443, 0.7181], ["O", 0.6063, 0.7148, 0.2299], ["La", 0.5324, 0.88, 0.8717], ["La", 0.9401, 0.2145, 0.9679], ["O", 0.8604, 0.2635, 0.1248], ["O", 0.0988, 0.6337, 0.0643], ["O", 0.6575, 0.2708, 0.4693], ["O", 0.31, 0.4406, 0.3216], ["O", 0.3411, 0.8725, 0.8812], ["O", 0.5439, 0.5482, 0.5144], ["La", 0.2374, 0.5004, 0.7133], ["La", 0.0035, 0.3263, 0.6933], ["O", 0.2887, 0.2014, 0.1631], ["O", 0.3561, 0.4078, 0.0809], ["O", 0.3372, 0.415, 0.5546], ["O", 0.4524, 0.1834, 0.6229], ["O", 0.5021, 0.9693, 0.3193], ["N", 0.5522, 0.3818, 0.7336], ["Y", 0.3598, 0.0742, 0.2638], ["O", 0.7128, 0.5946, 0.7732], ["La", 0.9605, 0.5641, 0.4679], ["O", 0.3746, 0.7626, 0.3704], ["O", 0.3448, 0.6576, 0.0966], ["La", 0.6278, 0.1158, 0.3575], ["La", 0.6748, 0.5904, 0.3677], ["Y", 0.9503, 0.4059, 0.2356], ["O", 0.9011, 0.667, 0.888], ["Y", 0.3157, 0.1286, 0.525], ["O", 0.0258, 0.9036, 0.4608], ["O", 0.0926, 0.371, 0.1076], ["O", 0.891, 0.3634, 0.8563], ["La", 0.8373, 0.8606, 0.4832], ["N", 0.9986, 0.2634, 0.3716], ["La", 0.1014, 0.176, 0.2197], ["O", 0.8853, 0.1758, 0.6105], ["La", 0.3005, 0.8237, 0.6901], ["O", 0.5623, 0.6978, 0.9202], ["O", 0.3147, 0.6516, 0.6125], ["O", 0.5788, 0.9238, 0.0699], ["O", 0.8492, 0.0612, 0.9044], ["La", 0.1745, 0.3633, 0.4478], ["La", 0.2431, 0.0005, 0.9947], ["La", 0.9267, 0.8734, 0.9163], ["La", 0.5039, 0.8774, 0.4974], ["O", 0.8273, 0.7672, 0.3167], ["La", 0.7357, 0.6425, 0.9823], ["O", 0.1207, 0.6193, 0.8174], ["O", 0.561, 0.4604, 0.2511], ["O", 0.4261, 0.2032, 0.3796], ["Y", 0.718, 0.856, 0.1961], ["La", 0.2136, 0.5242, 0.1785], ["O", 0.8012, 0.6827, 0.5276], ["La", 0.2061, 0.8841, 0.389]]}, "structure_after_r2scan": {"lattice_angstrom": [[12.215, 0.374, 0.29], [0.374, 12.137, -0.068], [0.29, -0.068, 12.041]], "sites_fractional": [["La", 0.9549, 0.7107, 0.1879], ["La", 0.8119, 0.6569, 0.7084], ["N", 0.336, 0.9386, 0.5291], ["O", 0.7373, 0.0441, 0.211], ["La", 0.5046, 0.6004, 0.6914], ["O", 0.3603, 0.5878, 0.8326], ["La", 0.0053, 0.5244, 0.9391], ["O", 0.6911, 0.9813, 0.501], ["La", 0.4771, 0.1904, 0.7913], ["Y", 0.8296, 0.3307, 0.4959], ["O", 0.3182, 0.1421, 0.8915], ["N", 0.0839, 0.4635, 0.5858], ["La", 0.66, 0.0811, 0.035], ["Y", 0.5235, 0.3404, 0.5575], ["O", 0.0991, 0.1465, 0.028], ["N", 0.4935, 0.7972, 0.6798], ["O", 0.8333, 0.8643, 0.714], ["La", 0.6851, 0.3778, 0.1694], ["O", 0.8757, 0.551, 0.1215], ["N", 0.8298, 0.8114, 0.0691], ["Y", 0.42, 0.3194, 0.2232], ["N", 0.2151, 0.0738, 0.3608], ["O", 0.2997, 0.9176, 0.1732], ["N", 0.0533, 0.566, 0.3068], ["N", 0.8302, 0.4768, 0.3801], ["O", 0.166, 0.2021, 0.5854], ["N", 0.6078, 0.0521, 0.8388], ["O", 0.1056, 0.8831, 0.9503], ["Y", 0.7146, 0.4139, 0.8152], ["O", 0.8385, 0.4425, 0.6515], ["La", 0.4552, 0.7773, 0.163], ["La", 0.039, 0.1047, 0.4969], ["La", 0.2302, 0.2924, 0.9789], ["La", 0.2272, 0.718, 0.9436], ["La", 0.393, 0.562, 0.4176], ["La", 0.4685, 0.5244, 0.9797], ["O", 0.1324, 0.3902, 0.8384], ["N", 0.6562, 0.4508, 0.9983], ["O", 0.5755, 0.2222, 0.1624], ["La", 0.7622, 0.0492, 0.7221], ["O", 0.6338, 0.702, 0.2084], ["La", 0.5337, 0.8642, 0.8671], ["La", 0.9247, 0.2085, 0.9871], ["O", 0.8649, 0.2852, 0.148], ["O", 0.0949, 0.6372, 0.059], ["O", 0.6738, 0.274, 0.4601], ["O", 0.2947, 0.428, 0.3171], ["O", 0.3443, 0.8718, 0.879], ["O", 0.5559, 0.5424, 0.5088], ["La", 0.2292, 0.516, 0.704], ["La", 0.0035, 0.3303, 0.7031], ["O", 0.2993, 0.1863, 0.1508], ["O", 0.3538, 0.4003, 0.068], ["O", 0.3502, 0.417, 0.5515], ["O", 0.4645, 0.1774, 0.6061], ["O", 0.5264, 0.9572, 0.3135], ["N", 0.5618, 0.3632, 0.7369], ["Y", 0.3803, 0.0579, 0.247], ["O", 0.6661, 0.5928, 0.7961], ["La", 0.969, 0.5766, 0.4762], ["O", 0.3982, 0.7488, 0.3586], ["O", 0.3364, 0.6464, 0.0955], ["La", 0.631, 0.1169, 0.3589], ["La", 0.6924, 0.6088, 0.3762], ["Y", 0.9494, 0.4221, 0.2381], ["O", 0.8779, 0.6594, 0.8814], ["Y", 0.3262, 0.122, 0.5142], ["O", 0.0361, 0.9082, 0.4516], ["O", 0.1005, 0.375, 0.121], ["O", 0.8918, 0.3549, 0.8702], ["La", 0.8458, 0.8695, 0.4883], ["N", 0.0087, 0.2678, 0.3838], ["La", 0.1134, 0.1837, 0.2256], ["O", 0.8925, 0.1843, 0.6172], ["La", 0.3066, 0.8256, 0.684], ["O", 0.54, 0.7067, 0.9847], ["O", 0.3173, 0.6555, 0.595], ["O", 0.5651, 0.932, 0.0719], ["O", 0.8411, 0.0586, 0.9046], ["La", 0.1816, 0.3558, 0.4559], ["La", 0.2406, 0.0016, 0.9948], ["La", 0.9247, 0.8606, 0.9101], ["La", 0.5142, 0.8632, 0.4858], ["O", 0.8181, 0.7862, 0.3215], ["La", 0.7247, 0.6427, 0.0186], ["O", 0.1192, 0.6386, 0.8193], ["O", 0.5283, 0.4533, 0.272], ["O", 0.4299, 0.1902, 0.3656], ["Y", 0.7078, 0.8699, 0.2029], ["La", 0.209, 0.5263, 0.1773], ["O", 0.7909, 0.6912, 0.5231], ["La", 0.224, 0.8802, 0.3795]]}, "run_times": ["r²SCAN and HSE06 on the channel in our DFT code, 2 runs (3 to 12 atoms): 10 to 58 s each on 16 vCPUs (AMD EPYC).", "melt, quench and vibrations of the glass with PET-MAD, 6 runs (92 atoms): 670 to 2,050 s each on 4 vCPUs (AMD EPYC, Intel Xeon).", "r²SCAN relaxation of the glass in our DFT code, 6 runs (92 atoms): 387 to 1,083 s each on 16 vCPUs (AMD EPYC, Intel Xeon).", "levels of the glass in our DFT code, once with HSE06 and twice with dielectric-dependent PBE0, 6 runs (92 atoms): 293 to 588 s each on 16 vCPUs (AMD EPYC, Intel Xeon).", "melt and quench of the film with PET-MAD, 16 runs (118 atoms): 1,355 to 2,340 s each on 4 vCPUs (AMD EPYC).", "relaxation of the sheet on the film with PET-MAD and D3, 16 runs (154 atoms): 227 to 676 s each on 4 vCPUs (AMD EPYC, Intel Xeon).", "r²SCAN+rVV10 relaxation of the stack in our DFT code, 16 runs (154 atoms): 108 to 465 s each on 16 vCPUs (AMD EPYC, Intel Xeon)."]}